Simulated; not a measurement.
{"formula": "Pd7InGa2", "space_group": "I4/mmm", "property": "orbital make-up of the electronic states", "method": {"name": "r²SCAN, with Löwdin's projections of the states", "program": "our DFT code", "known_error": "In our tests on 61 crystals, our DFT code and VASP agreed within 0.05 eV on a centre and 1 point on a share nine times in ten, but another choice of orbitals often changes a share by 10 to 60% of itself, and typically moves a centre by 0.1 eV, or by 0.3 for an early metal's d and 0.7 for a metal's p."}, "notes": ["Our DFT code projects the states on free atoms' orbitals, made orthogonal by Löwdin's method, and our own script averages over energy, so counts and shares are approximate.", "A shell's centre is the mean energy of the middle 80% of its filled states, over all its element's atoms, and its marks are the means around their 10% and 90% points. Its count includes its share of the bonds, so a formally empty shell has one too.", "Energies are from the Fermi level, and states are counted down to −12 eV, or −17 for In 5s, In 5p, Ga 4s and Ga 4p. A shell may have gaps between its marks, so its centre is a mean and needn't be a level. Weight in a distant band can pull a mark far out, and the centre too.", "Densities of states are of both spins, and are converged to about 5%, except beside narrow peaks and in dips. Those at the Fermi level are averaged over about 0.1 eV, so beside a steep edge they take in its tail.", "The rest of the states lies in shells that aren't named, such as most elements' outer s, or in no orbital, as between the atoms. Most metals' empty p shells aren't projected on, so their neighbours' counts and shares take in part of that weight.", "These states are calculated without spin–orbit coupling, which would split In 5p."], "structure": {"cell": {"a": 4.075, "c": 19.482}, "sites": [["Pd", "2a", 0, 0, 0], ["Pd", "4d", 0, 0.5, 0.25], ["Pd", "8g", 0, 0.5, 0.0999], ["In", "2b", 0, 0, 0.5], ["Ga", "4e", 0, 0, 0.1746]], "relaxed_in": "r²SCAN", "starting_structure": "a calculated one from the Alexandria database"}, "values": {"filled_shells": {"Pd 4d": {"electrons_per_atom": 9.3, "centre_eV": -2.69, "lower_mark_eV": -4.4, "upper_mark_eV": -1.1}, "In 5s": {"electrons_per_atom": 1.1, "centre_eV": -5.96, "lower_mark_eV": -7.5, "upper_mark_eV": -0.8}, "In 5p": {"electrons_per_atom": 1.9, "centre_eV": -3.6, "lower_mark_eV": -5.5, "upper_mark_eV": -1.0}, "Ga 4s": {"electrons_per_atom": 1.2, "centre_eV": -6.91, "lower_mark_eV": -8.3, "upper_mark_eV": -1.7}, "Ga 4p": {"electrons_per_atom": 2.0, "centre_eV": -3.39, "lower_mark_eV": -5.2, "upper_mark_eV": -0.6}}, "states_at_the_fermi_level_per_eV_per_atom": 0.22, "mean_states_per_eV_per_atom_in_ranges_from_the_fermi_level": {"−1.5 to 0 eV": 0.89, "−0.3 to 0 eV": 0.25, "0 to 0.3 eV": 0.21, "0 to 1.5 eV": 0.27}, "shares_at_the_fermi_level_percent": {"Pd 4d": 42, "Ga 4p": 25, "In 5p": 9, "In 5s": 5, "Ga 4s": 4, "the rest": 15}, "states_at_the_fermi_level_per_eV_per_atom_of_its_element": {"Pd 4d": 0.13, "In 5s": 0.1, "In 5p": 0.2, "Ga 4s": 0.049, "Ga 4p": 0.27}}, "ground_state": {"method": "r²SCAN", "program": "our DFT code", "energy_above_hull_meV_per_atom": 58, "magnetic_order": "none"}, "notes_on_the_results": {"notes": ["Within 1.5 eV of the Fermi level the density of states, per eV and atom and averaged over about 0.1 eV, is highest (2.28) at the lower end of that range. Within 1.5 eV of the Fermi level it is lowest (0.18) at +0.65 eV."]}, "run_times": {"this_property": ["Our DFT code, r²SCAN single point with density of states (10 atoms, 9×9×9 k-mesh, 17×17×17 k-mesh for the density of states): 25 s on 16 vCPUs (AMD EPYC)."]}}